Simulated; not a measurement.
{"stack_from_the_bottom_up": "Ti-terminated C49 TiSi2(010) | about 7.5 F atoms per nm² | Si2-terminated C49 TiSi2(010)", "subject": "The electrical resistance and the adhesion of a join that holds foreign atoms, such as an etch, a precursor or the air leaves, as at the floor of a via in a chip's wiring.", "series": ["Conductors on both sides of about 7.5 F atoms per nm² (what changes is the conductor)", "About 7.5 foreign atoms per nm² between two crystals of Ti-terminated C49 TiSi2(010) (what changes is their element)"], "method": {"structure": "Plane-wave PAW r²SCAN in our DFT code, at 0 K, with a smooth cutoff centred on 570 eV and no spin–orbit coupling. The slab has 114 atoms and 63 Å², with vacuum beyond it and a dipole correction. Its crystals share one plane lattice, at which each bulk was relaxed along the normal. Each lead's outer planes keep that bulk's spacing, and the upper ones move as one block. The rest was relaxed with 12 k-points in the plane and 0.2 eV of Gaussian smearing, with spin. The candidate forms were ranked without spin, and only the lowest few were tried with it.", "search": "The learned potentials PET-MAD-XS and PET-MAD proposed forms, in 1,485 relaxations and short anneals. Those varied each crystal's translation and twin, the foreign atoms' places, those of a compound's unlike atoms, and the number of each lead's atoms at its face (by whole formula units), which come from or go to its bulk. 2 of 4 independent searches ended within 0.01 J/m² of PET-MAD's lowest. r²SCAN relaxed 13 forms, and the lowest that kept both leads' crystals whole is given, whose start PET-MAD had put 0.10 J/m² over its own. The faces, their orientation and the repeat were chosen, and the foreign atoms were kept at the join and from forming a gas's molecules, so their loss wasn't tried.", "resistance": "Landauer transmission at zero bias between two semi-infinite perfect crystals, from plane-wave PAW DFT in our DFT code, in r²SCAN, PBEsol and LAK (the meta-GGA of Lebeda, Aschebrock and Kümmel), all on one structure. The junction's potential comes from a slab of 294 atoms, with about 15 Å or more of each crystal, k-points that span 38 Å or more, a Gaussian smearing of 0.1 eV and no search for lower electronic states. Each crystal's potential comes from a bulk run of its own. The plane waves fade out smoothly around 570 eV in r²SCAN, 510 eV in PBEsol and 570 eV in LAK. The conductance per area, G, is averaged over the electrons' energies at 300 K, with the atoms at rest, and is summed over 74 inequivalent k-points in r²SCAN, on a fixed mesh of 12×12. With G₁ and G₂ the perfect crystals' ballistic conductances, the specific resistance is 1/G − (1/G₁ + 1/G₂)/2, a formula that takes the arriving electrons' directions to be randomised. 1 fΩ m² is 10⁻¹⁵ Ω m².", "adhesion": "The work of separation is the least that was found for a cut at the join, with the foreign atoms free to take any place on either face, so a fast crack may need more. The leads' atoms only relax after each such move, though that can rebuild a face. None comes from or goes to the bulk on parting, so the faces keep any vacancies of the join. The potentials relaxed 933 partings, and r²SCAN their best 6. Those came from two independent searches, whose works agreed within 0.01 J/m². They tried other places for the foreign atoms only in cuts that ran among them or within about a plane of the nearest, though then from any depth, and only relaxed the other cuts. Each half keeps the stack's plane lattice, and was shaken and relaxed by r²SCAN, with no other search for reconstructions. The energies are single points with 28 k-points and 0.15 eV of smearing, extrapolated to none, each with a search for lower electronic states, which tries other magnetic orders in r²SCAN only. PBEsol and RPBE use r²SCAN's structures, scaled evenly to their own mean volume of the two leads."}, "checks_and_errors": {"resistance": "This method missed its lab check. On sharp joins of 27 pairs of elemental metals, the main method differed from the resistances measured in cold, mostly sputtered multilayers by a factor of 1.8 on average, with 16 too high, and several off by over threefold. A magnet counted by a quarter of the sum of its two spins' resistances. Without the 4 pairs that mix most in those samples the mean factor was 1.6. Where two pairs' measurements differ by over 75%, it ordered them rightly 83% of the time. Through a layer of h-BN it was many orders of magnitude under the one measurement, whose transferred sheet may not have been in clean contact. We found no usable measurement for a conducting liner, a residue or a compound's join. As a second code, SIESTA with TBtrans repeated 88 of our smaller junctions in PBEsol, on the same structures and by the same formula. Of those, 53 had a liner or residue, and 81 were drawn at random. It gave no result on 2 more. It hadn't finished 2 more. Our DFT code's whole resistance differed from SIESTA's by a median 1.9%, and by at most 17%.", "adhesion": "Works of adhesion missed our lab check, on 12 similar pairs, nearly all with Cu. Clean cells at 0 K differed from the measurements, most of which were made hot, by 99% of their size on average (10 too high).", "our_tests_of_these_stacks": "In 12 stacks, longer leads with refined k-points moved the resistance by under 4%, but by 9% through graphene. In eight, denser k-points moved the work by under 1%. The structure is far less sure. Nearly tied forms have differed twofold in resistance. In ten such joins a repeat of 1.6 to 2 times the area, with nearly the same amount, changed the resistance by a median 11% and by up to 33%. It changed the work by a median 11% and by up to 43%, except that the weakest join's doubled. Those changes include any misses of the searches. In 12 drawn at random, a search of twice the effort from another seed ended over 0.01 J/m² lower twice and higher twice, by up to 0.09 J/m² (about 4% of a typical work). ", "limits": "A join with foreign atoms is in the lowest form that was found with the conductors' faces free to rearrange, and not as a process would leave it. Leads of one conductor are aligned or twinned, so their clean join has no ordinary grain boundary and little or no resistance, whereas two conductors' has its own. The repeat is too small for wide islands. Semilocal functionals can make an oxide or a halide conduct too well."}, "layers_in_r²SCAN": {"lower TiSi2": {"crystal": "C49", "axes_of_its_indices_A": [3.5, 13.5, 3.6], "surface_cells": 5, "principal_strains_in_the_plane_percent": [0.0, 0.0], "strain_along_the_normal_percent": 0.0}, "F": {"atoms": {"F": 5}, "atoms_per_nm2": 8.0, "range_of_their_heights_A": 1.34}, "upper TiSi2": {"crystal": "C49", "axes_of_its_indices_A": [3.5, 13.5, 3.6], "surface_cells": 5, "principal_strains_in_the_plane_percent": [0.0, 0.0], "strain_along_the_normal_percent": 0.0, "least_angle_between_its_closest_rows_and_those_of_the_crystal_below_deg": 0}, "the_conductor's_atoms_at_the_join_beyond_two_perfect_faces": 9}, "resistance": {"by_method": {"r²SCAN": {"specific_resistance_fOhm_m2": 16.0, "conductance_per_fOhm_m2": 0.04847, "perfect_crystal's_ballistic_conductance_per_fOhm_m2": 0.215, "percent_of_channels_reflected": 77.4, "change_in_the_resistance_on_every_other_k_point_percent": -1.8}, "PBEsol": {"specific_resistance_fOhm_m2": 14.9, "conductance_per_fOhm_m2": 0.05155, "perfect_crystal's_ballistic_conductance_per_fOhm_m2": 0.223, "percent_of_channels_reflected": 76.8, "change_in_the_resistance_on_every_other_k_point_percent": 2.5}, "LAK": {"specific_resistance_fOhm_m2": 16.4, "conductance_per_fOhm_m2": 0.04748, "perfect_crystal's_ballistic_conductance_per_fOhm_m2": 0.212, "percent_of_channels_reflected": 77.6, "change_in_the_resistance_on_every_other_k_point_percent": -1.7}}, "range_across_methods_as_percent_of_their_mean": 9.2, "what_it_adds_to_a_via_of_10_by_10_nm_in_r²SCAN_ohm": 160}, "adhesion": {"the weakest cut": {"work_of_separation_J_m2": {"r²SCAN": 0.96, "PBEsol": 1.06, "RPBE": 0.46}, "F_atoms_on_each_half": {"lower": 3, "upper": 2}, "outer_layers_of_each_relaxed_half_ending_at_its_face": {"lower": "5 Si / 5 Si + 4 Ti (over 0.6 Å) / 3 F", "upper": "10 Si / 4 Ti + 3 Si + 2 F (over 1.2 Å) / 3 Si"}, "work_functions_of_the_parted_faces_in_r²SCAN_eV": {"lower half": 5.78, "upper half": 4.69}}}, "other_low_forms": [{"r²SCAN_energy_over_the_given_form_J_m2": 0.019, "r²SCAN_specific_resistance_fOhm_m2": 13.5}, {"r²SCAN_energy_over_the_given_form_J_m2": 0.021, "r²SCAN_specific_resistance_fOhm_m2": 14.1}], "with_copper_for_comparison": {"Cu(111) | about 7.5 F atoms per nm² | Cu(111)": {"specific_resistance_fOhm_m2": {"r²SCAN": 1.11, "PBEsol": 1.05, "LAK": 1.14}, "work_of_separation_J_m2": {"r²SCAN": 1.47, "PBEsol": 1.47, "RPBE": 0.62}, "notes": ["On parting, 1 Cu of the leads moved by over 1 Å (up to 2.7), and the work includes whatever that rebuilding gains."]}}, "bonds_and_charges_in_r²SCAN": {"F": {"its_atoms": {"F": {"atoms": 5, "mean_bader_charge_e": -0.77, "mean_hirshfeld_moment_muB": 0.0}}, "their_neighbours": {"F-F": {"shortest_A": 2.36}, "F-Si": {"shortest_A": 2.72}, "F-Ti": {"shortest_A": 1.91, "within_2.42_A": {"for_each_atom": 2.0, "mean_A": 2.01}}}, "the_leads'_atoms_that_it_touches_beyond_that_range": {"Ti": {"atoms": 7, "mean_bader_charge_e": 1.51, "mean_hirshfeld_moment_muB": -0.02}}}, "the leads' deeper relaxed planes": {"lower TiSi2": {"Si": {"atoms": 15, "mean_bader_charge_e": -0.6, "mean_hirshfeld_moment_muB": 0.0}, "Ti": {"atoms": 5, "mean_bader_charge_e": 1.27, "mean_hirshfeld_moment_muB": 0.01}}, "upper TiSi2": {"Ti": {"atoms": 10, "mean_bader_charge_e": 1.26, "mean_hirshfeld_moment_muB": 0.0}, "Si": {"atoms": 10, "mean_bader_charge_e": -0.79, "mean_hirshfeld_moment_muB": 0.0}}}, "net_bader_charge_e_per_nm2": {"F": -6.1}}, "notes": ["From the bottom up, the repeat's layers of atoms around the F are 5 Si / 5 Si + 4 Ti (over 0.7 Å) / 3 F + 3 Si / 4 Ti + 3 Si + 2 F (over 0.8 Å) / 10 Si, with 1.8, 2.1, 1.8 and 2.2 Å between their mean heights. The plane there that the fewest bonds between the leads' atoms cross has 28% as many as in the lower crystal, counting a bond as fading from 2.66 to 2.97 Å.", "On parting, 1 Si of the leads moved by over 1 Å (up to 1.1), and the work includes whatever that rebuilding gains.", "r²SCAN found moments of up to 1.2 μB in the stack and 1.2 μB in the lower half, counting the slab's far faces.", "RPBE found moments of up to 0.9 μB in the stack and 0.9 μB in the lower half, counting the slab's far faces."], "structure": {"about": "The relaxed slab. Its first 20 atoms and its next 20 are perfect crystal, which the lower and the upper lead continue.", "cell_A": [[7.9037, 0.0, 0.0], [0.0685, 7.9546, 0.0], [0.0, 0.0, 39.0]], "atoms_A": [["Ti", 0.838, 5.568, 9.289], ["Ti", 2.378, 0.795, 9.289], ["Ti", 3.986, 3.977, 9.289], ["Ti", 5.594, 7.159, 9.289], ["Ti", 7.134, 2.386, 9.289], ["Si", 3.216, 6.364, 8.683], ["Si", 4.756, 1.591, 8.683], ["Si", 6.364, 4.773, 8.683], ["Si", 0.0, 0.0, 8.683], ["Si", 1.608, 3.182, 8.683], ["Si", 2.412, 4.773, 7.106], ["Si", 3.952, 0.0, 7.106], ["Si", 5.56, 3.182, 7.106], ["Si", 7.168, 6.364, 7.106], ["Si", 0.804, 1.591, 7.106], ["Ti", 4.79, 5.568, 6.5], ["Ti", 6.33, 0.795, 6.5], ["Ti", 0.034, 3.977, 6.5], ["Ti", 1.642, 7.159, 6.5], ["Ti", 3.182, 2.386, 6.5], ["Si", 1.363, 6.681, 28.643], ["Si", 7.658, 3.499, 28.643], ["Si", 6.05, 0.317, 28.643], ["Si", 4.511, 5.09, 28.643], ["Si", 2.903, 1.908, 28.643], ["Si", 0.525, 1.113, 28.651], ["Si", 6.889, 5.886, 28.651], ["Si", 5.28, 2.704, 28.651], ["Si", 3.741, 7.476, 28.651], ["Si", 2.133, 4.295, 28.651], ["Ti", 7.693, 7.476, 30.631], ["Ti", 6.085, 4.295, 30.631], ["Ti", 4.476, 1.113, 30.631], ["Ti", 2.937, 5.886, 30.631], ["Ti", 1.329, 2.704, 30.631], ["Si", 2.098, 0.317, 31.237], ["Si", 0.559, 5.09, 31.237], ["Si", 6.854, 1.908, 31.237], ["Si", 5.315, 6.681, 31.237], ["Si", 3.707, 3.499, 31.237], ["Ti", 5.347, 2.766, 19.902], ["Ti", 0.912, 1.634, 16.096], ["Ti", 2.423, 4.73, 15.909], ["Ti", 0.422, 1.194, 19.834], ["Ti", 5.514, 3.235, 16.06], ["Si", 6.26, 0.817, 15.537], ["Si", 3.31, 2.271, 15.371], ["Si", 4.582, 5.364, 19.667], ["Si", 2.935, 3.004, 17.577], ["Si", 7.917, 4.021, 15.501], ["Si", 0.824, 5.605, 13.921], ["Si", 2.374, 0.754, 13.933], ["Si", 4.019, 3.987, 13.921], ["Si", 5.573, 7.173, 13.969], ["Si", 7.142, 2.388, 13.972], ["Ti", 3.21, 6.358, 13.275], ["Ti", 4.767, 1.585, 13.246], ["Ti", 6.38, 4.769, 13.255], ["Ti", 7.895, 0.017, 13.271], ["Ti", 1.601, 3.193, 13.263], ["Si", 2.412, 4.777, 11.296], ["Si", 3.951, -0.003, 11.292], ["Si", 5.566, 3.18, 11.291], ["Si", 7.166, 6.366, 11.297], ["Si", 0.805, 1.598, 11.3], ["Si", 1.642, 7.166, 11.274], ["Si", 3.18, 2.387, 11.266], ["Si", 4.792, 5.568, 11.275], ["Si", 6.332, 0.79, 11.276], ["Si", 0.035, 3.98, 11.274], ["Si", 7.661, 7.493, 21.845], ["Si", 6.133, 4.285, 21.89], ["Si", 2.091, 0.292, 21.767], ["Si", 2.962, 5.883, 21.79], ["Si", 1.29, 2.714, 21.857], ["Si", 6.852, 1.93, 21.943], ["Si", 5.301, 6.684, 21.738], ["Si", 3.723, 3.503, 21.882], ["Si", 4.478, 1.097, 21.806], ["Si", 0.572, 5.083, 21.97], ["Ti", 6.034, 0.305, 23.887], ["Ti", 4.515, 5.114, 23.854], ["Ti", 2.904, 1.89, 23.834], ["Ti", 1.367, 6.689, 23.854], ["Ti", 7.662, 3.49, 23.933], ["Si", 0.525, 1.104, 24.46], ["Si", 6.89, 5.888, 24.455], ["Si", 5.267, 2.705, 24.445], ["Si", 3.738, 7.478, 24.483], ["Si", 2.148, 4.294, 24.458], ["Si", 7.687, 7.475, 26.043], ["Si", 6.077, 4.296, 26.037], ["Si", 4.478, 1.12, 26.042], ["Si", 2.937, 5.882, 26.049], ["Si", 1.338, 2.697, 26.041], ["Ti", 2.1, 0.313, 26.647], ["Ti", 0.559, 5.09, 26.648], ["Ti", 6.857, 1.911, 26.653], ["Ti", 5.311, 6.681, 26.655], ["Ti", 3.706, 3.498, 26.648], ["Si", 4.75, 5.637, 15.533], ["F", 5.856, 3.226, 17.958], ["Si", 1.699, 7.169, 15.6], ["Si", 3.029, 1.869, 19.636], ["F", 0.22, 1.851, 17.938], ["F", 7.052, 6.4, 17.939], ["Si", 3.249, 6.116, 17.897], ["F", 6.339, 1.099, 19.279], ["F", 0.149, 4.165, 19.134], ["Ti", 2.082, 4.365, 19.884], ["Ti", 7.107, 5.739, 19.899], ["Ti", 7.155, 6.39, 16.027], ["Si", 2.536, 0.424, 17.872], ["Si", 1.591, 6.9, 19.62]]}, "run_times": ["r²SCAN relaxation of a bulk crystal, in our DFT code (6 atoms): 38 s on 16 vCPUs (Intel Xeon 6975P-C).", "r²SCAN relaxation of the bulk crystals on their common plane lattice, in our DFT code (6 atoms): 93 s on 16 vCPUs (Intel Xeon).", "search for the stack's forms with the learned potentials PET-MAD-XS and PET-MAD, 4 runs (102 to 114 atoms): 2,396 to 3,120 s each on 16 vCPUs (AMD EPYC).", "r²SCAN relaxation of the stack, in our DFT code, 13 runs (99 to 114 atoms): 154 to 1,003 s each on 16 vCPUs (AMD EPYC, Intel Xeon).", "r²SCAN single point of a strained bulk crystal, in our DFT code (6 atoms): 206 s on 16 vCPUs (Intel Xeon).", "r²SCAN single point, in our DFT code, 6 runs (114 atoms): 578 to 2,434 s each on 32 vCPUs (AMD EPYC, Intel Xeon).", "r²SCAN relaxation of the stack, in our DFT code, 3 runs (114 atoms): 246 to 282 s each on 32 vCPUs (AMD EPYC, Intel Xeon).", "search for the weakest cut with the learned potentials PET-MAD-XS and PET-MAD, 2 runs (114 atoms): 256 to 415 s each on 16 vCPUs (AMD EPYC).", "r²SCAN relaxation of one of the parted halves, in our DFT code, 13 runs (51 to 63 atoms): 64 to 339 s each on 16 vCPUs (AMD EPYC, Intel Xeon).", "r²SCAN single point, in our DFT code, 3 runs (52 to 62 atoms): 691 to 2,150 s each on 16 vCPUs (AMD EPYC, Intel Xeon).", "PBEsol relaxation of a bulk crystal, in our DFT code (6 atoms): 29 s on 16 vCPUs (AMD EPYC).", "PBEsol single point, in our DFT code, 2 runs (52 to 62 atoms): 364 to 1,127 s each on 16 vCPUs (Intel Xeon).", "RPBE relaxation of a bulk crystal, in our DFT code (6 atoms): 54 s on 16 vCPUs (Intel Xeon).", "RPBE single point, in our DFT code, 2 runs (52 to 62 atoms): 723 to 819 s each on 16 vCPUs (Intel Xeon).", "PBEsol single point, in our DFT code (114 atoms): 957 s on 32 vCPUs (Intel Xeon).", "RPBE single point, in our DFT code (114 atoms): 303 s on 32 vCPUs (AMD EPYC).", "r²SCAN transmission in our DFT code, 5 runs (294 atoms): 146 to 1,707 s each on one H100.", "PBEsol transmission in our DFT code (294 atoms): 110 s on one H100.", "LAK transmission in our DFT code (294 atoms): 151 s on one H100."]}